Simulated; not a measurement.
{"material": "Rh₂Ge on N-terminated diamond(001)", "family": "contacts to diamond", "design": {"semiconductor": "diamond", "face": "(001)", "contact": "Rh2Ge", "termination": "N"}, "name": "Rh₂Ge on N-terminated diamond(001)", "semiconductor": "diamond", "semiconductor_face": "(001)", "contact": "Rh2Ge", "contact_structure": "Co₂Si type", "contact_space_group": "Pnma", "spin": "none, so any magnetic order is left out", "terminating_element": "N", "segregated_element": null, "method": "Periodic cells of alternating semiconductor and contact, each with two interfaces and its own orientation of the contact, which takes the strain. The learned potential PET-MAD chose each cell's endings and arrangement. Our DFT code then relaxed all but the semiconductor's middle in r²SCAN (PAW, 480 eV). A barrier joins r²SCAN's Fermi level to the bulk's HSE06 band edges through the electrostatic potential in that middle, with spin–orbit coupling in the valence edge. It and the interface energy are means of the cell's two interfaces. The interface energy is against the bulk semiconductor and the strained contact, whose strain energy is the learned potential's, at the chemical potentials given, which are in the middle of any range that is left free, and against the pure element for any added atoms. That with no reservoir has each cell at the potentials that favour it least, of those that the two crystals allow. A relaxation has settled once its forces are under 0.12 eV/Å and the next step promises under 0.03 eV, or once they are under 0.35 eV/Å and two steps have gained under 0.03 eV.", "check_against_measurements": {"summary": "This method failed its comparison with measurements on such contacts. Against published hole barriers of 38 contacts on bare or terminated diamond, it was 0.62 eV off (root mean square), and 0.31 eV too high on average. The difference between two contacts or terminations was 0.66 eV off, which ties with the 0.67 eV of predicting none. Compounds and interface energies are unchecked. That comparison came before terminated faces were made to keep their order, and a rerun of most of those cases was no better. The calculated gap is 5.30 eV, against a measured 5.47 (as quoted by Baumann and Nemanich, Journal of Applied Physics 83, 2072, 1998). So these values are this method's, and aren't known to be a real contact's.", "properties": {}}, "notes": ["with one cell, the barrier is that of the arrangement found, and another search could give a different one", "every interface is clean and at 0 K; the search lets the outer 3 to 4 Å of each crystal mix, which for a reactive metal can take up most or all of the contact, as that may be only 11 Å thick", "the search is short and can miss the lowest arrangement, and the barriers have no image lowering or band bending", "the k-mesh is shifted to leave out the zone's centre, so states at a band's very edge aren't sampled; a negative barrier means that the Fermi level lies in the band, and its size is rough", "VASP supplied the band edges' small steps from the k-mesh to the true extrema, and the spin–orbit shift", "each face has one terminating atom for each of its outer atoms, and the search favoured arrangements that keep that layer on it under the contact"], "electron_barrier_eV": 3.19, "hole_barrier_eV": 2.1, "hse06_band_gap_eV": 5.3, "interface_energy_J_per_m2": 4.23, "interface_energy_with_no_reservoir_J_per_m2": 4.23, "values_are": "means over the cells", "cells_without_a_result": 0, "barrier_standard_error_eV": 0.17, "barrier_standard_error_is": "from the 0.17 eV by which such a contact's cells usually scatter", "chemical_potentials_against_the_elements_eV": {"C": 0.0, "Rh": -0.35, "Ge": -0.7}, "cells": [{"contact_face": "(100)", "contact_strains_percent": [-0.3, -5.8], "area_angstrom2": 57.1, "formula": "C180Ge16N18Rh32", "electron_barrier_eV": 3.19, "hole_barrier_eV": 2.1, "interface_energy_J_per_m2": 4.23, "k_mesh": [4, 4, 1], "largest_force_eV_per_angstrom": 0.295, "relaxation_settled": true, "thickest_mixed_layer_angstrom": 0.0, "contact_atoms": 48, "contact_atoms_over_3.6_angstrom_from_the_semiconductors": 36, "structure_from_the_learned_potential": {"lattice_angstrom": [[7.553, 0.0, 0.0], [0.0, 7.553, 0.0], [2.424, -3.364, 32.339]], "species": ["Rh", "Rh", "Rh", "Rh", "Rh", "Ge", "Rh", "Ge", "Ge", "Rh", "Rh", "Rh", "Rh", "Ge", "N", "N", "N", "N", "N", "N", "N", "N", "N", "C", "C", "C", "C", "C", "C", "C", "C", "C", "C", "C", "C", "C", "C", "C", "C", "C", "C", "C", "C", "C", "C", "C", "C", "C", "C", "C", "C", "C", "C", "C", "C", "C", "C", "C", "C", "C", "C", "C", "C", "C", "C", "C", "C", "C", "C", "C", "C", "C", "C", "C", "C", "C", "C", "C", "C", "C", "C", "C", "C", "C", "C", "C", "C", "C", "C", "C", "C", "C", "C", "C", "C", "C", "C", "C", "C", "C", "C", "C", "C", "C", "C", "C", "C", "C", "C", "C", "C", "C", "C", "C", "C", "C", "C", "C", "C", "C", "C", "C", "C", "C", "C", "C", "C", "C", "C", "C", "C", "C", "C", "C", "C", "C", "C", "C", "C", "C", "C", "C", "C", "C", "C", "C", "C", "C", "C", "C", "C", "C", "C", "C", "C", "C", "C", "C", "C", "C", "C", "C", "C", "C", "C", "C", "C", "C", "C", "C", "C", "C", "C", "C", "C", "C", "C", "C", "C", "C", "C", "C", "C", "C", "C", "C", "C", "C", "C", "C", "C", "C", "C", "C", "C", "C", "C", "C", "C", "C", "C", "C", "C", "N", "N", "N", "N", "N", "N", "N", "N", "N", "Ge", "Rh", "Rh", "Rh", "Rh", "Ge", "Ge", "Rh", "Ge", "Rh", "Rh", "Rh", "Rh", "Rh", "Rh", "Rh", "Ge", "Ge", "Ge", "Ge", "Rh", "Rh", "Rh", "Rh", "Rh", "Rh", "Rh", "Rh", "Ge", "Ge", "Ge", "Ge", "Rh", "Rh"], "cartesian_positions_angstrom": [[4.744, 3.323, -14.024], [4.725, 6.959, -14.012], [1.628, 1.366, -13.618], [1.679, 5.045, -13.094], [6.572, 1.417, -12.863], [3.909, 1.348, -12.816], [6.393, 5.179, -12.78], [3.951, 5.118, -12.363], [0.096, 3.409, -11.67], [5.101, 2.994, -11.348], [2.416, 2.763, -11.321], [2.429, 7.332, -11.344], [5.124, 7.25, -11.32], [0.042, 7.341, -11.286], [2.489, 1.266, -9.846], [5.06, 1.273, -9.851], [-0.003, 1.253, -9.749], [2.5, 3.883, -9.696], [2.507, 6.205, -9.71], [-0.001, 3.812, -9.697], [5.044, 6.19, -9.67], [7.551, 6.245, -9.673], [5.04, 3.903, -9.661], [3.783, 1.272, -8.997], [6.313, 1.265, -8.954], [1.226, 1.259, -8.947], [1.24, 3.805, -8.891], [3.771, 6.267, -8.891], [1.25, 6.262, -8.889], [6.308, 3.814, -8.879], [3.767, 3.829, -8.886], [6.307, 6.262, -8.866], [3.777, 2.524, -8.046], [3.777, 0.013, -8.041], [6.29, 2.518, -8.023], [1.265, 2.515, -8.02], [1.268, 7.55, -8.017], [6.284, 0.006, -8.017], [1.248, 5.039, -7.966], [3.767, 5.044, -7.96], [6.304, 5.037, -7.947], [2.52, 2.516, -7.137], [2.518, 0.015, -7.136], [5.035, 2.509, -7.14], [7.553, 2.509, -7.134], [7.551, 0.009, -7.132], [5.034, 0.01, -7.136], [2.507, 5.039, -7.094], [5.032, 5.03, -7.088], [0.004, 5.038, -7.085], [2.522, 1.263, -6.232], [2.52, 3.773, -6.225], [5.03, 3.763, -6.225], [2.518, 6.308, -6.226], [0.005, 1.259, -6.232], [5.034, 1.261, -6.235], [5.033, 6.304, -6.227], [0.004, 6.305, -6.221], [0.001, 3.769, -6.224], [3.775, 3.767, -5.34], [1.261, 1.261, -5.339], [6.294, 3.773, -5.342], [6.297, 1.259, -5.348], [3.779, 1.258, -5.338], [1.26, 3.776, -5.342], [1.26, 6.311, -5.336], [6.296, 6.302, -5.342], [3.774, 6.3, -5.343], [6.297, 5.037, -4.449], [6.291, 2.517, -4.452], [3.776, 5.035, -4.455], [1.26, 2.524, -4.451], [6.294, 0.004, -4.45], [3.779, 2.52, -4.446], [1.258, 5.039, -4.452], [3.776, -0.004, -4.45], [1.261, 0.006, -4.446], [0.0, 0.0, -3.561], [0.0, 2.518, -3.561], [0.0, 5.036, -3.561], [2.518, 0.0, -3.561], [2.518, 2.518, -3.561], [2.518, 5.036, -3.561], [5.036, 0.0, -3.561], [5.036, 2.518, -3.561], [5.036, 5.036, -3.561], [0.0, 1.259, -2.67], [0.0, 3.777, -2.67], [0.0, 6.294, -2.67], [2.518, 1.259, -2.67], [2.518, 3.777, -2.67], [2.518, 6.294, -2.67], [5.036, 1.259, -2.67], [5.036, 3.777, -2.67], [5.036, 6.294, -2.67], [1.259, 6.294, -1.78], [1.259, 1.259, -1.78], [1.259, 3.777, -1.78], [3.777, 6.294, -1.78], [3.777, 1.259, -1.78], [3.777, 3.777, -1.78], [6.294, 6.294, -1.78], [6.294, 1.259, -1.78], [6.294, 3.777, -1.78], [1.259, 7.553, -0.89], [1.259, 2.518, -0.89], [1.259, 5.036, -0.89], [3.777, 7.553, -0.89], [3.777, 2.518, -0.89], [3.777, 5.036, -0.89], [6.294, 7.553, -0.89], [6.294, 2.518, -0.89], [6.294, 5.036, -0.89], [2.518, 5.036, 0.0], [2.518, 0.0, 0.0], [2.518, 2.518, 0.0], [5.036, 5.036, 0.0], [5.036, 0.0, 0.0], [5.036, 2.518, 0.0], [7.553, 5.036, 0.0], [7.553, 0.0, 0.0], [7.553, 2.518, 0.0], [2.518, 6.294, 0.89], [2.518, 1.259, 0.89], [2.518, 3.777, 0.89], [5.036, 6.294, 0.89], [5.036, 1.259, 0.89], [5.036, 3.777, 0.89], [7.553, 6.294, 0.89], [7.553, 1.259, 0.89], [7.553, 3.777, 0.89], [3.777, 3.777, 1.78], [3.777, 6.294, 1.78], [3.777, 1.259, 1.78], [6.294, 3.777, 1.78], [6.294, 6.294, 1.78], [6.294, 1.259, 1.78], [1.259, 3.777, 1.78], [1.259, 6.294, 1.78], [1.259, 1.259, 1.78], [3.777, 5.036, 2.67], [3.777, 7.553, 2.67], [3.777, 2.518, 2.67], [6.294, 5.036, 2.67], [6.294, 7.553, 2.67], [6.294, 2.518, 2.67], [1.259, 5.036, 2.67], [1.259, 7.553, 2.67], [1.259, 2.518, 2.67], [5.036, 2.518, 3.561], [5.036, 5.036, 3.561], [5.036, 0.0, 3.561], [7.553, 2.518, 3.561], [7.553, 5.036, 3.561], [7.553, 0.0, 3.561], [2.518, 2.518, 3.561], [2.518, 5.036, 3.561], [2.518, 0.0, 3.561], [2.516, 1.265, 4.448], [7.552, 1.264, 4.444], [7.549, 6.29, 4.449], [5.036, 1.263, 4.449], [5.034, 6.291, 4.45], [2.518, 6.287, 4.446], [-0.0, 3.775, 4.456], [5.035, 3.778, 4.454], [2.517, 3.777, 4.455], [1.256, 1.269, 5.329], [1.259, 6.292, 5.332], [6.294, 1.264, 5.337], [6.292, 6.285, 5.337], [3.778, 1.264, 5.338], [3.776, 6.287, 5.337], [6.291, 3.78, 5.35], [3.778, 3.778, 5.347], [1.259, 3.776, 5.348], [1.253, 0.007, 6.2], [6.294, -0.004, 6.208], [3.773, -0.003, 6.207], [1.261, 5.033, 6.242], [6.287, 5.031, 6.249], [1.257, 2.52, 6.239], [3.784, 5.028, 6.245], [6.292, 2.524, 6.248], [3.776, 2.527, 6.246], [2.502, 0.0, 7.071], [5.04, 7.545, 7.078], [0.004, 0.006, 7.079], [7.54, 5.038, 7.123], [2.532, 5.038, 7.121], [7.549, 2.521, 7.131], [2.516, 2.525, 7.128], [5.037, 5.031, 7.154], [5.035, 2.516, 7.154], [2.504, 6.326, 7.978], [0.01, 6.328, 7.99], [2.493, 1.232, 7.993], [5.044, 1.211, 7.998], [0.011, 1.236, 8.006], [5.033, 6.325, 7.999], [0.024, 3.783, 8.054], [2.499, 3.781, 8.06], [5.026, 3.773, 8.103], [3.767, 1.139, 8.768], [1.26, 6.353, 8.781], [3.765, 6.408, 8.782], [1.252, 1.238, 8.808], [6.307, 1.162, 8.812], [6.302, 6.393, 8.809], [1.257, 3.794, 8.85], [3.754, 3.766, 8.958], [6.318, 3.77, 8.956], [1.215, 5.228, 10.375], [6.381, 5.259, 10.443], [3.683, 5.348, 10.431], [6.391, 2.278, 10.434], [3.706, 2.045, 10.46], [1.155, 1.632, 10.776], [4.858, 7.478, 11.475], [2.419, 7.421, 11.891], [4.904, 3.697, 11.928], [2.24, 3.62, 11.974], [7.126, 7.555, 12.212], [7.181, 3.668, 12.73], [4.078, 5.632, 13.123], [4.063, 1.716, 13.133], [1.31, 1.704, 13.69], [1.286, 5.672, 13.479], [6.465, 1.673, 14.041], [6.503, 5.653, 14.091], [2.666, 7.415, 14.495], [2.628, 3.719, 14.38], [5.094, 7.419, 14.937], [5.146, 3.687, 14.76], [0.371, 7.364, 15.563], [0.392, 3.752, 15.489], [3.308, 1.86, 15.88], [3.288, 5.483, 15.966], [6.135, 1.807, 16.515], [6.082, 5.54, 16.69], [1.01, 1.812, 16.947], [1.051, 5.52, 17.075], [4.767, 7.556, 17.413], [4.728, 3.574, 17.358], [2.372, 7.533, 17.769], [2.388, 3.558, 17.951]]}, "structure_relaxed_in_r2scan": {"lattice_angstrom": [[7.553, 0.0, 0.0], [0.0, 7.553, 0.0], [2.165, -3.319, 32.406]], "species": ["Rh", "Rh", "Rh", "Rh", "Rh", "Ge", "Rh", "Ge", "Ge", "Rh", "Rh", "Rh", "Rh", "Ge", "N", "N", "N", "N", "N", "N", "N", "N", "N", "C", "C", "C", "C", "C", "C", "C", "C", "C", "C", "C", "C", "C", "C", "C", "C", "C", "C", "C", "C", "C", "C", "C", "C", "C", "C", "C", "C", "C", "C", "C", "C", "C", "C", "C", "C", "C", "C", "C", "C", "C", "C", "C", "C", "C", "C", "C", "C", "C", "C", "C", "C", "C", "C", "C", "C", "C", "C", "C", "C", "C", "C", "C", "C", "C", "C", "C", "C", "C", "C", "C", "C", "C", "C", "C", "C", "C", "C", "C", "C", "C", "C", "C", "C", "C", "C", "C", "C", "C", "C", "C", "C", "C", "C", "C", "C", "C", "C", "C", "C", "C", "C", "C", "C", "C", "C", "C", "C", "C", "C", "C", "C", "C", "C", "C", "C", "C", "C", "C", "C", "C", "C", "C", "C", "C", "C", "C", "C", "C", "C", "C", "C", "C", "C", "C", "C", "C", "C", "C", "C", "C", "C", "C", "C", "C", "C", "C", "C", "C", "C", "C", "C", "C", "C", "C", "C", "C", "C", "C", "C", "C", "C", "C", "C", "C", "C", "C", "C", "C", "C", "C", "C", "C", "C", "C", "C", "C", "C", "C", "C", "N", "N", "N", "N", "N", "N", "N", "N", "N", "Ge", "Rh", "Rh", "Rh", "Rh", "Ge", "Ge", "Rh", "Ge", "Rh", "Rh", "Rh", "Rh", "Rh", "Rh", "Rh", "Ge", "Ge", "Ge", "Ge", "Rh", "Rh", "Rh", "Rh", "Rh", "Rh", "Rh", "Rh", "Ge", "Ge", "Ge", "Ge", "Rh", "Rh"], "cartesian_positions_angstrom": [[4.916, 3.321, -14.05], [4.876, 6.921, -14.021], [1.721, 1.333, -13.694], [1.855, 5.078, -13.27], [6.657, 1.378, -12.913], [4.012, 1.342, -12.903], [6.606, 5.177, -12.822], [4.128, 5.106, -12.411], [0.093, 3.334, -11.639], [5.142, 2.976, -11.371], [2.397, 2.647, -11.316], [2.413, 7.443, -11.321], [5.151, 7.238, -11.336], [0.035, 7.28, -11.307], [2.49, 1.262, -9.823], [5.06, 1.278, -9.846], [-0.006, 1.244, -9.742], [2.509, 3.854, -9.725], [2.508, 6.216, -9.734], [0.006, 3.821, -9.694], [5.044, 6.189, -9.682], [7.553, 6.229, -9.666], [5.044, 3.914, -9.678], [3.796, 1.261, -8.979], [6.314, 1.26, -8.952], [1.216, 1.256, -8.939], [1.254, 3.8, -8.908], [3.772, 6.269, -8.904], [1.256, 6.264, -8.898], [6.309, 3.81, -8.897], [3.772, 3.809, -8.902], [6.303, 6.262, -8.88], [3.775, 2.515, -8.047], [3.774, 0.004, -8.043], [6.291, 2.52, -8.024], [1.268, 2.515, -8.023], [1.272, 7.552, -8.02], [6.285, 0.001, -8.017], [1.26, 5.033, -7.978], [3.766, 5.037, -7.979], [6.305, 5.035, -7.963], [2.522, 2.511, -7.134], [2.521, 0.005, -7.131], [5.032, 2.515, -7.141], [7.557, 2.519, -7.138], [7.557, 0.004, -7.135], [5.031, 0.006, -7.137], [2.515, 5.034, -7.103], [5.034, 5.035, -7.105], [0.005, 5.038, -7.094], [2.523, 1.258, -6.235], [2.52, 3.771, -6.226], [5.034, 3.772, -6.23], [2.52, 6.298, -6.227], [0.002, 1.261, -6.24], [5.034, 1.261, -6.24], [5.033, 6.3, -6.23], [0.001, 6.305, -6.222], [-0.0, 3.771, -6.224], [3.778, 3.773, -5.339], [1.26, 1.26, -5.346], [6.293, 3.77, -5.339], [6.296, 1.258, -5.349], [3.78, 1.258, -5.344], [1.259, 3.771, -5.339], [1.26, 6.3, -5.339], [6.292, 6.298, -5.338], [3.778, 6.298, -5.34], [6.293, 5.034, -4.451], [6.294, 2.514, -4.451], [3.777, 5.037, -4.45], [1.26, 2.516, -4.451], [6.294, 0.002, -4.451], [3.777, 2.517, -4.451], [1.26, 5.036, -4.451], [3.777, -0.0, -4.451], [1.259, 0.002, -4.451], [0.0, 0.0, -3.561], [0.0, 2.518, -3.561], [0.0, 5.036, -3.561], [2.518, 0.0, -3.561], [2.518, 2.518, -3.561], [2.518, 5.036, -3.561], [5.036, 0.0, -3.561], [5.036, 2.518, -3.561], [5.036, 5.036, -3.561], [0.0, 1.259, -2.67], [0.0, 3.777, -2.67], [0.0, 6.294, -2.67], [2.518, 1.259, -2.67], [2.518, 3.777, -2.67], [2.518, 6.294, -2.67], [5.036, 1.259, -2.67], [5.036, 3.777, -2.67], [5.036, 6.294, -2.67], [1.259, 6.294, -1.78], [1.259, 1.259, -1.78], [1.259, 3.777, -1.78], [3.777, 6.294, -1.78], [3.777, 1.259, -1.78], [3.777, 3.777, -1.78], [6.294, 6.294, -1.78], [6.294, 1.259, -1.78], [6.294, 3.777, -1.78], [1.259, 7.553, -0.89], [1.259, 2.518, -0.89], [1.259, 5.036, -0.89], [3.777, 7.553, -0.89], [3.777, 2.518, -0.89], [3.777, 5.036, -0.89], [6.294, 7.553, -0.89], [6.294, 2.518, -0.89], [6.294, 5.036, -0.89], [2.518, 5.036, 0.0], [2.518, 0.0, 0.0], [2.518, 2.518, 0.0], [5.036, 5.036, 0.0], [5.036, 0.0, 0.0], [5.036, 2.518, 0.0], [7.553, 5.036, 0.0], [7.553, 0.0, 0.0], [7.553, 2.518, 0.0], [2.518, 6.294, 0.89], [2.518, 1.259, 0.89], [2.518, 3.777, 0.89], [5.036, 6.294, 0.89], [5.036, 1.259, 0.89], [5.036, 3.777, 0.89], [7.553, 6.294, 0.89], [7.553, 1.259, 0.89], [7.553, 3.777, 0.89], [3.777, 3.777, 1.78], [3.777, 6.294, 1.78], [3.777, 1.259, 1.78], [6.294, 3.777, 1.78], [6.294, 6.294, 1.78], [6.294, 1.259, 1.78], [1.259, 3.777, 1.78], [1.259, 6.294, 1.78], [1.259, 1.259, 1.78], [3.777, 5.036, 2.67], [3.777, 7.553, 2.67], [3.777, 2.518, 2.67], [6.294, 5.036, 2.67], [6.294, 7.553, 2.67], [6.294, 2.518, 2.67], [1.259, 5.036, 2.67], [1.259, 7.553, 2.67], [1.259, 2.518, 2.67], [5.036, 2.518, 3.561], [5.036, 5.036, 3.561], [5.036, 0.0, 3.561], [7.553, 2.518, 3.561], [7.553, 5.036, 3.561], [7.553, 0.0, 3.561], [2.518, 2.518, 3.561], [2.518, 5.036, 3.561], [2.518, 0.0, 3.561], [2.519, 1.263, 4.449], [7.552, 1.264, 4.448], [7.551, 6.289, 4.447], [5.037, 1.264, 4.449], [5.036, 6.291, 4.448], [2.519, 6.29, 4.45], [0.002, 3.776, 4.455], [5.035, 3.776, 4.456], [2.517, 3.776, 4.456], [1.257, 1.265, 5.332], [1.256, 6.285, 5.332], [6.294, 1.265, 5.338], [6.293, 6.29, 5.336], [3.78, 1.266, 5.337], [3.781, 6.288, 5.338], [6.294, 3.777, 5.346], [3.778, 3.777, 5.348], [1.259, 3.775, 5.349], [1.256, -0.001, 6.203], [6.295, 0.001, 6.212], [3.776, 0.001, 6.21], [1.258, 5.033, 6.243], [6.291, 5.031, 6.243], [1.259, 2.517, 6.245], [3.783, 5.03, 6.247], [6.292, 2.524, 6.245], [3.78, 2.522, 6.248], [2.508, 0.001, 7.074], [5.043, 7.552, 7.087], [-0.0, 0.002, 7.084], [7.543, 5.035, 7.127], [2.528, 5.032, 7.126], [7.548, 2.521, 7.132], [2.523, 2.519, 7.135], [5.039, 5.032, 7.156], [5.037, 2.518, 7.153], [2.51, 6.324, 7.988], [0.002, 6.324, 8.005], [2.505, 1.227, 8.007], [5.042, 1.226, 8.01], [0.004, 1.234, 8.016], [5.043, 6.322, 8.013], [0.039, 3.78, 8.05], [2.497, 3.776, 8.067], [5.02, 3.77, 8.087], [3.771, 1.12, 8.787], [1.259, 6.358, 8.773], [3.769, 6.399, 8.79], [1.253, 1.215, 8.802], [6.304, 1.18, 8.835], [6.306, 6.377, 8.844], [1.262, 3.789, 8.854], [3.757, 3.757, 8.955], [6.322, 3.774, 8.937], [1.225, 5.305, 10.418], [6.401, 5.154, 10.434], [3.664, 5.349, 10.442], [6.418, 2.383, 10.427], [3.674, 2.055, 10.479], [1.167, 1.693, 10.756], [4.713, 7.482, 11.513], [2.238, 7.413, 11.93], [4.82, 3.691, 12.007], [2.174, 3.653, 12.02], [6.991, 7.518, 12.359], [7.118, 3.701, 12.798], [3.968, 5.667, 13.124], [3.926, 1.714, 13.157], [1.211, 1.729, 13.714], [1.216, 5.655, 13.605], [6.364, 1.695, 14.071], [6.402, 5.676, 14.134], [2.552, 7.45, 14.544], [2.528, 3.708, 14.447], [4.968, 7.44, 14.965], [5.02, 3.704, 14.764], [0.243, 7.404, 15.581], [0.281, 3.749, 15.549], [3.218, 1.863, 15.936], [3.177, 5.522, 15.963], [6.048, 1.828, 16.544], [5.991, 5.564, 16.748], [0.909, 1.818, 16.966], [0.931, 5.561, 17.066], [4.647, 7.573, 17.438], [4.61, 3.592, 17.378], [2.245, 7.54, 17.806], [2.239, 3.616, 17.906]]}}], "run_times": ["structure search with the learned potential PET-MAD (246 atoms): 1,849 s on 16 vCPUs (AMD EPYC).", "r²SCAN relaxation in our DFT code (246 atoms): 776 s on 16 vCPUs (Intel Xeon).", "r²SCAN single point in our DFT code (246 atoms): 691 s on 16 vCPUs (AMD EPYC)."]}